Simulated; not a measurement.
{"formula": "HoTaO4", "space_group": "C2/c", "property": "point defect", "of": {"defect": "interstitial H"}, "method": {"name": "HSE06 supercell at one k-point, with the atoms held where r²SCAN left them after a search in PBEsol, and corrected for its size", "program": "VASP 6.6.1, with our DFT code for the band gap and the permittivities, and pydefect 0.10.1 for the correction", "known_error": "Hydrogen's levels were 0.09 eV from measured ones on average in eight semiconductors, though in wide gaps it came out deep where a shallow state is also seen."}, "notes": ["Charges from +1 to −1 were calculated, in a supercell of 60 atoms whose images lie 9.8 Å apart. There, at one mean-value k-point, away from Γ, VASP relaxed twelve defect structures with PBEsol, and then, with r²SCAN, the best at each charge that the defect held. A relaxation stops, often at its first step in the second functional, once it is predicted to gain under 4 meV more in the first or 8 meV in the second, and that gain is counted. One that runs out of steps may have up to 50 meV left. The size correction (after Kumagai and Oba) uses a static permittivity of 13 to 29 by axis.", "Only its likeliest places were calculated, so a lower one may have been missed. Only the nearest neighbours are listed, so longer bonds may be left out.", "In such a compound of Ta, HSE06's gap may be too wide as well as too narrow, and the levels' depths err with it.", "The remaining notes are on the crystal's structure and ground state.", "Ho is calculated as trivalent, with its 4f electrons held in the core, so their moment and levels are left out. Its PAW file is pslibrary's, regenerated with an added f projector that was set by agreement with VASP.", "The gap in r²SCAN is usually too narrow, but the 4f levels that are left out, above all Pr's and Tb's, can really lie inside a wide gap, and make the real one narrower still.", "The ground state's values with spin–orbit coupling are our DFT code's without it, plus the changes that VASP finds in r²SCAN, since our DFT code can't add it with our PAW files that hold 4f electrons in the core."], "caution": "Some of these results are doubtful; see the notes after them.", "values": {"host_band_gap_eV": 5.72, "stable_charges": [1, -1], "transition_levels": [{"charges": "+1/-1", "above_valence_band_eV": 4.13, "below_conduction_band_eV": 1.58}]}, "structure": {"cell": {"a": 6.963, "b": 10.901, "c": 5.048, "beta": 130.83}, "sites": [["Ho", "4e", 0, 0.1312, 0.25], ["Ta", "4e", 0, 0.6026, 0.25], ["O", "8f", 0.1587, 0.2894, 0.6604], ["O", "8f", 0.2442, 0.4687, 0.2133]], "relaxed_in": "r²SCAN", "starting_structure": "a calculated one from the Materials Project"}, "ground_state": {"method": "r²SCAN", "program": "our DFT code", "energy_above_hull_meV_per_atom": 0, "magnetic_order_without_4f_moments": "none"}, "notes_on_the_results": {"notes": ["VASP then ran HSE06 on four of the defect's structures and on the perfect cell, with the atoms held. Those are the states that were stable in r²SCAN or might become so, and the hybrid hasn't tested any other charge. The valence-band top is the perfect cell's highest level, moved by r²SCAN's step from its k-point to the true top, and the gap of 5.7 eV is HSE06's by our DFT code. These values leave out spin–orbit coupling, which narrows the ground state's gap by 0.04 eV. The 4f electrons of Ho are held in the core, so any band edge, level or trapping that they would bring is left out.", "As the Fermi level rises through the gap, the defect's charge goes from +1 to −1. (+1/−1) lies 4.13 eV above the valence-band top and 1.58 eV below the conduction-band bottom. It takes more than one electron at once (negative U), and there the charge 0 lies 0.75 eV higher.", "Counting from the valence-band top, the study from r²SCAN's energies, in the same gap, has (+1/−1) at 4.04 eV.", "At a charge of +1, it has 1 O at 1.02 Å. At a charge of −1, it has 1 Ta at 1.80 Å, 2 O at 2.11 to 2.14 Å and 1 Ho at 2.14 Å.", "Another form of this crystal is 3 meV per atom lower, so this one may be unstable to a distortion that this supercell can't hold."]}, "run_times": {"this_property": ["Our DFT code, r²SCAN single point (12 atoms, 75 k-points): 6 s on 4 vCPUs (AMD EPYC 9R45).", "Our DFT code, HSE06 single point with band energies (12 atoms, 45 k-points, bands at 4 k-points): 52 s on 16 vCPUs (Intel Xeon).", "Our DFT code, r²SCAN single point with band energies (12 atoms, 147 k-points, bands at 4 k-points): 11 s on 4 vCPUs (Intel Xeon 6975P-C).", "Our DFT code, r²SCAN DFPT Γ-point phonons, permittivity and Born charges with their ground state (12 atoms, 75 k-points, 144-point k-mesh for the field's response in a reduced basis, 672-point k-mesh for the sum of the electric susceptibility): 11 min on 4 vCPUs (Intel Xeon 6975P-C).", "pydefect, finite-size charge corrections, 18 runs: 1 to 4 s each on 4 vCPUs (AMD EPYC), summing to 45 s.", "Its runs, timed or not, include those on the perfect crystal, and the semilocal search for the defect's structures."]}}